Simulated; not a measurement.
{"formula": "MgIr2Sn2", "space_group": "Pmmn", "property": "relaxed structure and formation energy", "method": {"name": "r²SCAN", "program": "our DFT code", "known_error": "On alloys and other crystals with few anions or none in our tests, it missed measured formation enthalpies by 0.05 eV per atom and volumes by 1.5% on average. Its competing phases and elements may have used any of our builds. Put on one zero, their energies agreed within 0.13 meV per atom in nine of ten, but about one magnetic run in fifty ended in another state."}, "notes": ["A learned potential took the relaxation's first steps, and DFT finished it. No distortion of lower symmetry was looked for, except any that an order of spins or orbitals brings, so the crystal may be unstable against one.", "The values with spin–orbit coupling rest on a further run, with no atom moved. All the others leave it out. In our tests on six compounds, our DFT code and VASP differed by 0.01 eV per atom on average in the coupling's effect on the formation energy.", "The hull is built from a list of measured and predicted phases of these elements, in the same method. Most of those were relaxed by a learned potential and then loosely by DFT, which in a few left the potential's cell as it was.", "In our tests the cohesive energies of 22 transition metals missed by 0.4 eV per atom on average, and a compound carries its elements' errors in proportion.", "The states at the Fermi level are averaged over about 0.1 eV.", "A label such as Ir1 counts that element's sites, in the structure's order.", "The formation energy is relative to hcp Mg, fcc Ir and grey Sn.", "r²SCAN puts grey tin, the reference for Sn, about 0.1 eV per atom too far below white tin, the metal (against the real difference in Mehl et al., arXiv:2010.07168). So a metal's formation energy can be about 0.1 eV too high for each Sn atom, as our fit to measured intermetallics also finds, with a wide scatter. That changes its energy above the hull only where elemental Sn is a competing phase."], "caution": "Some of these results are doubtful; see the notes after them.", "structure": {"origin_choice": 2, "cell": {"a": 4.316, "b": 4.451, "c": 9.788}, "sites": [["Mg", "2a", 0.25, 0.25, 0.1736], ["Ir", "2b", 0.25, 0.75, 0.0026], ["Ir", "2b", 0.25, 0.75, 0.3408], ["Sn", "2a", 0.25, 0.25, 0.49], ["Sn", "2a", 0.25, 0.25, 0.8321]], "relaxed_in": "r²SCAN", "before_relaxation": {"source": "a guess, made by putting other elements into another crystal's structure, and relaxing or resizing it with learned potentials", "space_group": "Pmmn", "origin_choice": 2, "cell": {"a": 4.331, "b": 4.436, "c": 9.788}, "sites": [["Mg", "2a", 0.25, 0.25, 0.1738], ["Ir", "2b", 0.25, 0.75, 0.0037], ["Ir", "2b", 0.25, 0.75, 0.3393], ["Sn", "2a", 0.25, 0.25, 0.4915], ["Sn", "2a", 0.25, 0.25, 0.8338]]}}, "values": {"formation_energy_eV_per_atom": -0.37, "energy_above_hull_meV_per_atom": 1, "cohesive_energy_eV_per_atom": 4.87, "band_gap_eV": 0.0, "states_at_fermi_level_per_eV_per_atom": 0.4, "unenhanced_sommerfeld_coefficient_mJ_per_K2_per_mol_of_atoms": 0.93, "density_g_per_cm3": 11.41, "volume_Å3_per_atom": 18.8, "magnetic_order": "none", "formation_energy_with_spin_orbit_eV_per_atom": -0.347, "band_gap_with_spin_orbit_eV": 0.0, "states_at_fermi_level_with_spin_orbit_per_eV_per_atom": 0.39, "dimensions_of_bonding": 3, "is_polar": false, "nearest_neighbours_Å": {"Ir–Sn": 2.66, "Mg–Ir": 2.76}, "neighbours": {"Mg": "6 Ir (4 at 2.76 and 2 at 2.78 Å) and 5 Sn at 3.10 Å [1 more Sn at 3.34 Å]", "Ir1": "4 Sn (2 at 2.70 and 2 at 2.78 Å), 4 Mg (2 at 2.76 and 2 at 2.78 Å) and 4 Ir at 3.10 Å", "Ir2": "6 Sn (2 at 2.66, 2 at 2.72 and 2 at 2.74 Å) and 2 Mg at 2.76 Å", "Sn1": "4 Ir (2 at 2.66 and 2 at 2.72 Å), 1 Mg at 3.10 Å and 5 Sn (4 at 3.11 and 1 at 3.35 Å)", "Sn2": "6 Ir (2 at 2.70, 2 at 2.74 and 2 at 2.78 Å), 5 Mg (4 at 3.10 and 1 at 3.34 Å) and 1 Sn at 3.35 Å"}, "lowest_mixture_of_other_formulas": [{"formula": "IrSn2", "space_group": "Fm-3m", "share_of_atoms": 0.45, "formation_energy_eV_per_atom": -0.298, "structure_is_from": "the Materials Project"}, {"formula": "Mg2Ir3Sn", "space_group": "P-3m1", "share_of_atoms": 0.45, "formation_energy_eV_per_atom": -0.427, "structure_is_by_analogy": true}, {"formula": "Mg2IrSn", "space_group": "P6_3/mmc", "share_of_atoms": 0.1, "formation_energy_eV_per_atom": -0.452, "structure_is_from": "OQMD"}], "energy_above_that_mixture_meV_per_atom": 1}, "notes_on_the_results": {"notes": ["Learned potentials relaxed some other structures of this formula and put them higher, and DFT didn't calculate them, so one may still be lower. The nearest is in space group P-3m1, and is estimated to lie about 15 meV per atom higher.", "The relaxed crystal is itself among the listed phases, one built by analogy with a form of MgNi₂Sn₂.", "No lower state came from starting with parallel spins."]}, "run_times": {"relaxation_and_ground_state": ["The learned potential PET-MAD, first guess at the structure, which DFT may not use (10 atoms): 9 s on 4 vCPUs (AMD EPYC).", "Our DFT code, r²SCAN single point, 5 runs (10 atoms): from 12 s (168 k-points, light settings) to 34 s (486 k-points) on 4 vCPUs (Intel Xeon), summing to 1.7 min.", "Our DFT code, r²SCAN relaxation, 2 runs (10 atoms): 14 s (196 k-points, 6 steps) and 24 s (486 k-points, 5 steps) on 16 vCPUs (Intel Xeon).", "Our DFT code, r²SCAN single point with band energies (10 atoms, 252 k-points, bands at 228 k-points): 14 s on 16 vCPUs (Intel Xeon).", "Our DFT code, r²SCAN single point with density of states (10 atoms, 147 k-points, 1,176-point k-mesh for the density of states): 15 s on 16 vCPUs (Intel Xeon).", "Our DFT code, r²SCAN+SOC single point with density of states (10 atoms, 147 k-points, 1,176-point k-mesh for the density of states): 42 s on 16 vCPUs (Intel Xeon).", "Together these used 37 vCPU-minutes."]}}